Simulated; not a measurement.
{"step": "(Cp)* → cyclo[CCHCHCHCH]* + H*", "abbreviations": {"Cp": "cyclopentadienyl, C5H5"}, "face": "IrAl(110)", "about": "Part of a network of reactions for the thermal atomic layer deposition of IrAl on itself. The slab was cut from the crystal at rev-vdW-DF2's lattice (a = 3.006 Å), and is 6.5 Å thick, with its lowest 50% of atoms held and Al and Ir outermost. In rev-vdW-DF2 it had the lowest surface energy, by only 1 to 3%, of 8 endings of 5 low-index faces that aren't polar, each in its smallest cell, at chemical potentials midway between those of the film's equilibria with its two neighbouring solids. In rev-vdW-DF2's tests of this slab with Cl, CO and an adatom, a finer k-mesh than the energies' moved an energy of adsorption by up to 0.04 eV (2.2%), a wider cell (where the site was the same) by 0.02 eV (1.0%), and more held layers by 0.08 eV (4.1%), where the percentages are of those energies' mean size.", "method": "Plane-wave PAW DFT in our DFT code. rev-vdW-DF2 made the structures and vibrations, from starts that learned potentials proposed, and r²SCAN+rVV10, optB88-vdW and RPBE are single points on those structures. optB88-vdW is close kin to rev-vdW-DF2, so their agreement shows little, and RPBE has no dispersion, so it binds large fragments too weakly. A star marks what is adsorbed. Each fragment is alone in its cell on a clean face, where a film that grows is crowded and rough. Energies are electronic, with no zero-point energy unless they say so. The slab is Al32Ir32, with its lowest 32 atoms held, in a cell of 1.02 nm² by 22.5 Å, with a dipole correction. Its k-mesh is 2×2 shifted for structures and 3×3 for energies, which are extrapolated from a Gaussian smearing of 0.2 eV. Each energy had a search for lower electronic states. rev-vdW-DF2's also tested for a magnet, and the other methods have spin only where it found one. Wavenumbers are with the slab held still, so by the reduced mass the stretch of a bond to one of its atoms is too low, by up to about half where that atom is much the lighter. Reactants and products are each at their lowest found, and apart, from runs that aren't among those timed here. Atoms count as bonded within 1.22 times the sum of their covalent radii plus 0.1 Å, and hollows of different stacking aren't told apart.", "search": "The learned potential PET-MAD began 18 scans and 40 guesses with the bonds half made, and refined the lowest, which it also tried at 24 other places. Another learned potential climbed from 32 copies of the lowest tops. DFT tried 2 of the lowest paths, and a lower one may exist. Moves between sites and conformers are taken to be faster than the step. One calculator jumped between all these structures, which is the likely cause of any warning on its trajectory's energy.", "known_errors": ["Against 15 barriers of small molecules on Ru, Rh, Ir and NiAl, derived from measurements (three are those of functionals that match molecular beams, one of them RPBE), the mean absolute error was 0.41 eV (46% of the mean size) in rev-vdW-DF2, 0.50 (55%) in r²SCAN+rVV10, 0.35 (39%) in optB88-vdW and 0.16 (18%) in RPBE. On average rev-vdW-DF2 put the 7 from the gas 0.56 eV (77%) too low, the 5 splittings on the surface 0.29 eV (31%) too low and the 3 recombinations 0.28 eV (22%) too high. In rev-vdW-DF2, 29 differences between them of over 0.2 eV (0.87 on average) were 58% off, and 86% had the right sign. So rev-vdW-DF2 missed our pass mark (0.2 eV and 25%, with differences under 50% off and 85% right in sign). RPBE met it. Trends between faces are barely tested. No measured case had a halogen, a precursor or a large ligand, or was on Mo or a silicide.", "A random 162 steps were searched again on PET-MAD alone, about three times as hard and from another seed. In rev-vdW-DF2 its top was over 0.1 eV lower (about 14% of a typical barrier) in 24, and that much higher in 11. Only 10 of the lower ones were converged saddles that lead to the products, and those were at most 0.5 eV lower.", "As a test of the program alone, VASP made r²SCAN+rVV10 single points on the same structures for 1099 steps of smaller fragments without spin. Its barriers differed from our DFT code's by a mean 0.004 eV (0.6% of their mean size), and by at most 0.03."], "outcome": "The top is a saddle that was converged on DFT's forces, with a negative curvature along its mode. DFT relaxations from its two sides gave the structures before and after it. Those could stop at 0.05 eV/Å, so either may be a shelf and no true minimum.", "top_above_the_reactants_eV": {"rev-vdW-DF2": 0.91, "r²SCAN+rVV10": 0.91, "optB88-vdW": 0.92, "RPBE": 0.85, "range": "0.07 eV, 8% of their mean size (0.01 eV without RPBE)"}, "reaction_energy_eV": {"rev-vdW-DF2": 0.39, "r²SCAN+rVV10": 0.38, "optB88-vdW": 0.37, "RPBE": 0.34, "range": "0.05 eV, 14% of their mean size (0.02 eV without RPBE)", "signs": "agree"}, "rates": {"about": "By transition-state theory, at kT/h over the highest in free energy of the top and the two sides, with no tunnelling, diffusion or count of equivalent paths. Where two fragments meet, a constant is per site, and is to be multiplied by both coverages. The adsorbate's atoms vibrate harmonically on a rigid slab, with imaginary modes and those under 50 cm⁻¹ raised to that, which understates the entropy of what is loosely bound.", "°C": [200, 300, 400], "forward": {"rev-vdW-DF2_zero_point_change_to_the_top_eV": -0.15, "rev-vdW-DF2_prefactor_over_the_top_at_300_°C_per_s": "1.1e+13", "log10_rate_constant_per_s": {"rev-vdW-DF2": [4.9, 6.4, 7.4], "r²SCAN+rVV10": [4.8, 6.3, 7.4], "optB88-vdW": [4.7, 6.3, 7.3], "RPBE": [5.5, 6.9, 7.9], "range": [0.8, 0.6, 0.6], "range_without_RPBE": [0.2, 0.1, 0.1]}}, "backward": {"rev-vdW-DF2_zero_point_change_to_the_top_eV": -0.01, "rev-vdW-DF2_prefactor_over_the_top_at_300_°C_per_s": "3.2e+12", "log10_rate_constant_per_s": {"rev-vdW-DF2": [7.0, 8.0, 8.7], "r²SCAN+rVV10": [6.9, 7.9, 8.6], "optB88-vdW": [6.7, 7.7, 8.4], "RPBE": [7.1, 8.0, 8.7], "range": [0.4, 0.3, 0.3], "range_without_RPBE": [0.3, 0.3, 0.3]}}}, "in_rev-vdW-DF2": {"apart": {"(Cp)*": "C to 1 Ir (×3); C to 1 Al", "cyclo[CCHCHCHCH]*": "C to 1 Al and 1 Ir; C to 1 Al; C to 1 Ir", "H*": "H to 1 Ir"}, "along_the_path": {"before": {"eV_against_the_top_on_the_structures_mesh": -0.93, "parting_C3–H4_Å": 1.09, "bonded": "C to 1 Ir (×3); C to 1 Al"}, "top": {"eV_against_the_top_on_the_structures_mesh": 0.0, "parting_C3–H4_Å": 1.57, "bonded": "C to 1 Ir; C to 1 Al and 1 Ir; H to 1 Ir; C to 1 Al"}, "after": {"eV_against_the_top_on_the_structures_mesh": -0.32, "parting_C3–H4_Å": 2.35, "bonded": "C to 1 Ir; C to 1 Al and 1 Ir; H to 1 Ir; C to 1 Al"}}, "at_the_top": {"bonds_to_the_slab_Å": {"C1–Ir(s)": [2.22], "C3–Ir(s)": [2.15], "C3–Al(s)": [2.29], "H4–Ir(s)": [1.66], "C5–Al(s)": [2.41]}, "own_bonds_Å": {"C1–C3": 1.48, "C3–C5": 1.41, "C5–C7": 1.44, "C1–C9": 1.46, "C7–C9": 1.37}, "bader_charge_e": -0.56, "bader_charges_e": {"C1": -0.11, "C3": -0.36, "C5": -0.19, "C7": -0.04, "C9": -0.06}, "work_function_eV": {"clean": 5.22, "with_it": 4.72}, "d_band_centre_of_the_bonded_atoms_when_clean_eV": -1.69, "largest_move_of_a_slab_atom_Å": 0.22, "wavenumbers_cm-1": "846i 90 107 202 210 242 353 515 568 608 728 762 788 807 811 886 980 1013 1040 1083 1180 1247 1318 1346 1471 1902 3006 3096 3114 3132", "structure_Å": "C1 0.00 0.00 1.97; H2 -0.87 0.59 2.28; C3 1.26 0.71 1.66; H4 1.05 2.26 1.59; C5 2.30 0.02 2.34; H6 3.35 0.30 2.35; C7 1.72 -1.09 3.06; H8 2.30 -1.80 3.64; C9 0.37 -1.12 2.84; H10 -0.35 -1.80 3.28; Ir(s) -0.43 -0.35 -0.18; Al(s) 2.28 -0.47 -0.02; Ir(s) 1.26 2.03 -0.04"}}, "run_times": ["a search for a fragment's poses with the learned potential PET-MAD (74 atoms): 405 s on 16 vCPUs (AMD EPYC).", "a search for a step's saddles with the learned potential PET-MAD (74 atoms): 604 s on 16 vCPUs (AMD EPYC).", "rev-vdW-DF2 search for a saddle and its ends in our DFT code, with the learned potential PET-MAD choosing the steps (74 atoms): 1,498 s on 16 vCPUs (Intel Xeon).", "rev-vdW-DF2 relaxation of a slab in our DFT code (64 atoms): 18 s on 16 vCPUs (AMD EPYC).", "rev-vdW-DF2 single point on a slab in our DFT code, with a search for lower electronic states, 3 runs (64 to 74 atoms): 18 to 563 s each on 16 vCPUs (AMD EPYC, Intel Xeon).", "r²SCAN+rVV10 single point on a slab in our DFT code, with a search for lower electronic states, 2 runs (64 to 74 atoms): 67 to 128 s each on 16 vCPUs (AMD EPYC, Intel Xeon).", "optB88-vdW single point on a slab in our DFT code, with a search for lower electronic states, 2 runs (64 to 74 atoms): 24 to 241 s each on 16 vCPUs (AMD EPYC, Intel Xeon).", "RPBE single point on a slab in our DFT code, with a search for lower electronic states, 2 runs (64 to 74 atoms): 18 to 20 s each on 16 vCPUs (AMD EPYC).", "searches for saddles and their ends with a learned potential, and not DFT (74 atoms): 14 s on one shared H100.", "rev-vdW-DF2 force constants of an adsorbate by finite differences in our DFT code, 2 runs (74 atoms): 270 to 541 s each on 16 vCPUs (AMD EPYC, Intel Xeon)."]}